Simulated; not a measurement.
{"formula": "CaAu4ZnAl2", "space_group": "R-3m", "property": "optical response and colour of a metal", "method": {"name": "r²SCAN", "program": "dft", "known_error": "In our tests on 21 metals, its reflectance near 633 nm missed the measured one by 4 percentage points in the median, but by 19 to 28 in copper, TiN and AuAl₂, and in an earlier test by 38 in VN."}, "notes": ["The spectrum is that of independent particles, without local fields or spin–orbit coupling. The free electrons' damping isn't calculated, but taken as 0.1 eV. The transitions between bands are smeared by 0.1 eV, and their lifetimes, which would smooth peaks and dips, are left out.", "A reflectance is a flat surface's at normal incidence, and the colour is that of its mirror reflection in daylight. They and ε are means over polarisations. The film is free-standing and has that mean ε, and the sunlight is AM1.5G. The sphere is far smaller than the wavelength, and a value for a range is a mean over photon energy.", "r²SCAN puts the filled d bands of Au too high, so any transitions from them begin too low, in a true metal by some tenths of an eV.", "The lowest plasmon is taken as the first energy at which ε₁ rises through zero with an ε₂ under 2, or under 5 if that zero is sharp. The strongest peak of energy loss can lie far higher. Over 8 eV ε₁ often grazes zero, so the plasmon can be many eV wide, and another zero could have counted. Its energy hasn't been tested against measurement."], "structure": {"cell": {"a": 4.387, "c": 26.932}, "sites": [["Ca", "3a", 0, 0, 0], ["Au", "6c", 0, 0, 0.1346], ["Au", "6c", 0, 0, 0.4009], ["Zn", "3b", 0, 0, 0.5], ["Al", "6c", 0, 0, 0.2414]], "relaxed_in": "r²SCAN", "starting_structure": "a calculated one from the Alexandria database"}, "values": {"unscreened_plasma_energy_of_free_electrons_eV": 6.26, "least_unscreened_plasma_energy_over_polarisations_eV": 4.27, "polarisation_of_plasmon_and_onset": "across c", "lowest_plasmon_eV": 11.42, "interband_onset_eV": null, "reflectance_percent": {"450 nm": 65, "550 nm": 69, "633 nm": 75, "650 nm": 76}, "permittivity_at_633_nm": {"ε1": -13, "ε2": 15}, "interband_ε2": {"0.5 eV": 63, "0.75 eV": 66, "1 eV": 45, "1.25 eV": 33, "1.5 eV": 21, "2 eV": 15, "3 eV": 9.0, "5 eV": 4.1}, "plasmonic_quality_−ε1/ε2_at_633_nm": 0.82, "colour_CIELAB": {"L*": 87, "a*": 2, "b*": 4, "C*": 5}, "sunlight_absorbed_by_an_opaque_piece_percent": 26, "daylight_through_a_10_nm_film_percent": 25, "width_of_hyperbolic_range_eV": 0.0, "absorption_of_a_small_sphere_in_water_um2_per_um3": {"400 to 700 nm": 18, "700 to 1350 nm": 2.6}, "mean_interband_ε2_from_800_to_2500_nm": 46}, "ground_state": {"method": "r²SCAN", "program": "dft", "energy_above_hull_meV_per_atom": 93, "magnetic_order": "none"}, "notes_on_the_results": {"notes": ["The free electrons' plasma energy is 6.26 eV (7.0 across c and 4.3 along c). The plasmon is given for light polarised across c, where the crystal conducts best. That polarisation's ε₁ first rises through zero at 7.62 eV, but with an ε₂ of 3.0 that is too damped to count as a plasmon. With such a loss a zero counts only if its width is under a fifth of its energy, and this one's width is more than that energy. The lowest zero that is sharp, or has little loss, is the plasmon at 11.42 eV.", "Up to 8 eV, the mean ε₂ of the transitions between bands has a local peak of 69 at 0.6 eV. For light polarised across c, the ε₂ of the transitions between bands is already over 1 at 0.3 eV, the lowest energy that is looked at, so no onset is given. A clear window, in which it stays under 1 just above the plasmon, is looked for only where the plasmon lies under 5 eV.", "At 633 nm, by axis, ε is −16 + 8.7i across c and −4.9 + 29i along c. Depending on the polarisation, it reflects 81% across c and 63% along c, a contrast of 18 points.", "Between 0.5 and 5 eV, a small sphere of it in water absorbs with its most prominent peak at 4.45 eV, where its cross-section for each volume is 117 μm² per μm³ and ε is −2.5 + 3.4i for the polarisation that absorbs most. The sphere's plasmon needs ε₁ near −3.5 and a small ε₂.", "From 0.64 eV to 1.25 eV, ε₁ is negative for one polarisation and positive for another, and that is the widest of several such stretches. But to count as hyperbolic it has to be larger in size than ε₂ in both, and no such range is 0.05 eV wide. Within that stretch it comes nearest at 1.12 eV, where ε is −55 + 40i across c and 4.6 + 43i along c."]}, "run_times": {"this_property": ["r²SCAN single point with independent-particle optics (8 atoms, 400 k-points, 103 bands, k·p interpolation between the k-points): 74 s on 4 vCPUs (Intel Xeon)."]}}